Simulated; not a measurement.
{"formula": "La4Ru2Ag", "space_group": "P1", "property": "Mössbauer parameters", "of": {"nucleus": "99Ru"}, "method": {"name": "r²SCAN", "program": "dft", "known_error": "In our tests its isomer shifts missed 11 measured ones by 0.06 mm/s on average, of a range of 1.9."}, "notes": ["The parameters are for atoms at rest. Velocities are for the γ ray of 89.4 keV. The coupling is eQVzz, for the excited level's tabulated quadrupole moment Q of +231 mb (Stone, IAEA, INDC(NDS)-0833, 2021). A site's number counts its element's sites in the structure's order.", "The isomer shift is against Ru metal, from the density at the nucleus by a straight line that is fitted to the measured shifts of 11 sites. Four of those are complex ions, which we calculated in salts of our own choice. We haven't compared this nucleus's calculated couplings with measured ones.", "Where the asymmetry is near 1, the signs and Vzz's axis say little."], "structure": {"cell": {"a": 7.43, "b": 7.572, "c": 7.649, "alpha": 69.85, "beta": 84.9, "gamma": 76.87}, "sites": [["La", "1a", 0, 0, 0], ["La", "1a", 0.011, 0.4716, 0.0507], ["La", "1a", 0.3932, 0.6392, 0.6981], ["La", "1a", 0.4061, 0.1715, 0.5795], ["La", "1a", 0.5011, 0.1663, 0.0447], ["La", "1a", 0.5415, 0.641, 0.1588], ["La", "1a", 0.8414, 0.8031, 0.5696], ["La", "1a", 0.8646, 0.2898, 0.5558], ["Ru", "1a", 0.1494, 0.3592, 0.7527], ["Ru", "1a", 0.6974, 0.8724, 0.854], ["Ru", "1a", 0.6915, 0.4666, 0.8552], ["Ru", "1a", 0.7788, 0.2411, 0.2755], ["Ag", "1a", 0.1584, 0.604, 0.3626], ["Ag", "1a", 0.1773, 0.0034, 0.3561]], "relaxed_in": "r²SCAN", "starting_structure": "a calculated one from the Alexandria database"}, "values": {"sites": {"Ru1": {"isomer_shift_mm_per_s": 0.11, "quadrupole_coupling_mm_per_s": 0.85, "Vzz_1e21_V_per_m2": 10.9, "asymmetry": 0.87, "Vzz_axis": "at 24° to its shortest bond (to La)"}, "Ru2": {"isomer_shift_mm_per_s": 0.13, "quadrupole_coupling_mm_per_s": 0.92, "Vzz_1e21_V_per_m2": 11.9, "asymmetry": 0.28, "Vzz_axis": "at 17° to its shortest bond (to La)"}, "Ru3": {"isomer_shift_mm_per_s": -0.16, "quadrupole_coupling_mm_per_s": 0.7, "Vzz_1e21_V_per_m2": 9.04, "asymmetry": 0.38, "Vzz_axis": "at 23° to its shortest bond (to La)"}, "Ru4": {"isomer_shift_mm_per_s": -0.07, "quadrupole_coupling_mm_per_s": -0.62, "Vzz_1e21_V_per_m2": -7.97, "asymmetry": 0.89, "Vzz_axis": "at 79° to its shortest bond (to La)"}}, "mean_isomer_shift_mm_per_s": 0.0}, "ground_state": {"method": "r²SCAN", "program": "dft", "energy_above_hull_meV_per_atom": 61, "magnetic_order": "none"}, "notes_on_the_results": {"notes": ["By Löwdin's projections, Ru1's d orbitals hold 7.55 electrons, and dxy + dx²−y² − (dxz + dyz)/2 − dz² is +0.04, with z along the axis of Vzz; Ru2's d orbitals hold 7.51 electrons, and dxy + dx²−y² − (dxz + dyz)/2 − dz² is +0.04, with z along the axis of Vzz; Ru3's d orbitals hold 7.48 electrons, and dxy + dx²−y² − (dxz + dyz)/2 − dz² is +0.03, with z along the axis of Vzz. These counts move charge from anions to cations, so they compare only between sites with like neighbours, and to about 0.03 electron. A positive imbalance makes Vzz more positive, but uneven p orbitals, which aren't counted, often outweigh it."]}, "run_times": {"this_property": ["r²SCAN single point with electric field gradients, 2 runs (14 atoms): 1.9 min (252 k-points) and 3.6 min (560 k-points) on 16 vCPUs (Intel Xeon).", "r²SCAN single point (14 atoms, 252 k-points): 2.5 min on 16 vCPUs (Intel Xeon).", "Together these used 2.1 vCPU-hours."]}}